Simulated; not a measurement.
{"formula": "Hf4Zn3Ga", "space_group": "Pmm2", "property": "relaxed structure and formation energy", "method": {"name": "r²SCAN", "program": "dft", "known_error": "On alloys and other crystals with few anions or none in our tests, it missed measured formation enthalpies by 0.05 eV per atom and volumes by 1.5% on average. Its competing phases and elements may have used any of our builds. Put on one zero, their energies agreed within 0.13 meV per atom in nine of ten, but about one magnetic run in fifty ended in another state."}, "notes": ["A learned potential took the relaxation's first steps, and DFT finished it. No distortion of lower symmetry was looked for, except any that an order of spins or orbitals brings, so the crystal may be unstable against one.", "The values with spin–orbit coupling rest on a further run, with no atom moved. All the others leave it out.", "The hull is built from a list of measured and predicted phases of these elements, in the same method. Most of those were relaxed by a learned potential and then loosely by DFT, which in a few left the potential's cell as it was.", "In our tests the cohesive energies of 22 transition metals missed by 0.4 eV per atom on average, and a compound carries its elements' errors in proportion.", "The states at the Fermi level are averaged over about 0.1 eV.", "A label such as Hf1 counts that element's sites, in the structure's order.", "The formation energy is relative to hcp Hf, hcp Zn and α-Ga.", "Our list of phases has no other structure of this formula, so none was compared."], "values": {"formation_energy_eV_per_atom": -0.31, "energy_above_hull_meV_per_atom": 36, "cohesive_energy_eV_per_atom": 4.4, "band_gap_eV": 0.0, "states_at_fermi_level_per_eV_per_atom": 0.68, "unenhanced_sommerfeld_coefficient_mJ_per_K2_per_mol_of_atoms": 1.59, "density_g_per_cm3": 11.2, "volume_Å3_per_atom": 18.16, "magnetic_order": "none", "formation_energy_with_spin_orbit_eV_per_atom": -0.31, "band_gap_with_spin_orbit_eV": 0.0, "states_at_fermi_level_with_spin_orbit_per_eV_per_atom": 0.68, "dimensions_of_bonding": 3, "is_polar": true, "nearest_neighbours_Å": {"Zn–Zn": 2.51, "Zn–Ga": 2.52, "Hf–Zn": 2.82, "Hf–Ga": 2.83}, "neighbours": {"Hf1": "4 Ga at 2.83 Å, 3 Zn (1 at 2.86 and 2 at 3.02 Å) and 6 Hf (4 at 3.21 and 2 at 3.33 Å)", "Hf2": "5 Zn (4 at 2.82 and 1 at 2.86 Å), 2 Ga at 3.00 Å and 6 Hf (4 at 3.21 and 2 at 3.33 Å)", "Hf3": "7 Zn (4 at 2.82, 1 at 2.86 and 2 at 2.98 Å) and 6 Hf (4 at 3.21 and 2 at 3.33 Å)", "Hf4": "6 Zn (4 at 2.82 and 2 at 2.98 Å), 1 Ga at 2.88 Å and 6 Hf (4 at 3.21 and 2 at 3.33 Å)", "Zn1 and Zn2": "2 Zn at 2.51 Å (109° apart) and 7 Hf at 2.82 to 2.98 Å", "Zn3": "2 Ga at 2.52 Å (108° apart) and 7 Hf (4 at 2.82, 1 at 2.86 and 2 at 3.02 Å)", "Ga": "2 Zn at 2.52 Å (108° apart) and 7 Hf (4 at 2.83, 1 at 2.88 and 2 at 3.00 Å)"}, "shortest_distances_of_other_pairs_Å": {"Ga–Ga": 3.33}, "lowest_mixture_of_other_formulas": [{"formula": "Hf6Zn7", "space_group": "R-3m", "share_of_atoms": 0.542, "formation_energy_eV_per_atom": -0.256, "structure_is_from": "OQMD"}, {"formula": "Hf5Ga3", "space_group": "P6_3/mcm", "share_of_atoms": 0.333, "formation_energy_eV_per_atom": -0.513, "structure_is_from": "the Materials Project"}, {"formula": "HfZn2", "space_group": "Fd-3m", "share_of_atoms": 0.125, "formation_energy_eV_per_atom": -0.288, "structure_is_from": "the Materials Project"}], "energy_above_that_mixture_meV_per_atom": 36}, "structure": {"cell": {"a": 3.326, "b": 4.076, "c": 10.715}, "sites": [["Hf", "1a", 0, 0, 0], ["Hf", "1b", 0, 0.5, 0.3296], ["Hf", "1c", 0.5, 0, 0.5019], ["Hf", "1d", 0.5, 0.5, 0.8278], ["Zn", "1a", 0, 0, 0.7332], ["Zn", "1b", 0, 0.5, 0.5966], ["Zn", "1c", 0.5, 0, 0.2352], ["Ga", "1d", 0.5, 0.5, 0.0964]], "relaxed_in": "r²SCAN", "before_relaxation": {"source": "a calculated one from the Alexandria database", "space_group": "Pmm2", "cell": {"a": 3.312, "b": 4.126, "c": 10.853}, "sites": [["Hf", "1a", 0, 0, 0], ["Hf", "1b", 0, 0.5, 0.3356], ["Hf", "1c", 0.5, 0, 0.5022], ["Hf", "1d", 0.5, 0.5, 0.8329], ["Zn", "1a", 0, 0, 0.7362], ["Zn", "1b", 0, 0.5, 0.5994], ["Zn", "1c", 0.5, 0, 0.2381], ["Ga", "1d", 0.5, 0.5, 0.0994]]}}, "notes_on_the_results": {"notes": ["No lower state came from starting with parallel or opposed spins."]}, "run_times": {"relaxation_and_ground_state": ["The learned potential PET-MAD, first guess at the structure, which DFT may not use (8 atoms): 13 s on 4 vCPUs (AMD EPYC).", "r²SCAN single point, 12 runs (8 atoms): from 20 s (72 k-points, spin-polarised) to 57 s (594 k-points) on 4 vCPUs (AMD EPYC), summing to 7.8 min.", "r²SCAN single point (16 atoms, 112 k-points, spin-polarised, light settings): 22 s on 16 vCPUs (AMD EPYC).", "r²SCAN relaxation, 2 runs (8 atoms): 13 s (270 k-points, 6 steps) and 20 s (594 k-points, 4 steps) on 16 vCPUs (AMD EPYC).", "r²SCAN single point with band energies (8 atoms, 300 k-points, bands at 282 k-points): 22 s on 16 vCPUs (AMD EPYC).", "r²SCAN single point with density of states (8 atoms, 120 k-points, 960-point k-mesh for the density of states): 38 s on 4 vCPUs (AMD EPYC).", "r²SCAN+SOC single point with density of states (8 atoms, 120 k-points, 960-point k-mesh for the density of states): 98 s on 16 vCPUs (AMD EPYC).", "Together these used 81 vCPU-minutes."]}}